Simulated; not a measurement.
{"formula": "Li4SrN2", "space_group": "I4_1/amd", "property": "band gap", "method": {"name": "HSE06, without phonons or spin–orbit coupling, but for the values that name the coupling", "program": "dft", "known_error": "In our tests on 150 semiconductors to which it gave 1 to 4 eV, HSE06 missed the measured gap by 0.3 eV on average, and was up to about 1 eV too narrow in ionic ones."}, "notes": ["Coordinates of k are in the reciprocal axes of the conventional cell."], "structure": {"origin_choice": 2, "cell": {"a": 3.797, "c": 26.859}, "sites": [["Li", "8e", 0, 0.25, 0.3029], ["Li", "8e", 0, 0.25, 0.7711], ["Sr", "4a", 0, 0.75, 0.125], ["N", "8e", 0, 0.25, 0.0567]], "relaxed_in": "r²SCAN", "starting_structure": "a calculated one from the Materials Project"}, "values": {"band_gap_eV": 1.83, "gap_type": "indirect", "valence_top_at": "zone-boundary point k = (0.5, 0, 0.5)", "conduction_bottom_at": "Γ", "least_direct_gap_eV": 2.07, "least_direct_gap_at": "Γ", "band_gap_with_spin_orbit_eV": 1.83}, "ground_state": {"method": "r²SCAN", "program": "dft", "energy_above_hull_meV_per_atom": 0, "band_gap_eV": 1.33, "magnetic_order": "none"}, "notes_on_the_results": {"notes": ["Spin–orbit coupling doesn't change the gap in r²SCAN on this structure, and so is taken not to change HSE06's."]}, "run_times": {"this_property": ["HSE06 single point with band energies (14 atoms, 81 k-points, bands at 4 k-points): 15 s on 16 vCPUs (AMD EPYC).", "r²SCAN+SOC single point with band energies (14 atoms, 49 k-points, with a search for the band edges over many further k-points): 10 s on 16 vCPUs (AMD EPYC).", "Together these used 6.7 vCPU-minutes.", "Of these, the runs added for a study of the band edges with spin–orbit coupling (methods run: r²SCAN+SOC) used 2.7 vCPU-minutes.", "A calculation may also rest on runs that weren't added for it."]}}